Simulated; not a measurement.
{"formula": "BaMgIn2Ge", "space_group": "Imm2", "property": "Bader charges", "method": {"name": "r²SCAN, with Bader's analysis of the density", "program": "our DFT code", "known_error": "In our tests on over 100 crystals, our DFT code's and VASP's mean charges of an element differed by 0.01 e in the median, and by about 0.3 e at most, in perchlorates, where our DFT code's match a calculation with all the electrons."}, "notes": ["Sites are numbered by element in the order of the structure's list, and are given only where an element's atoms differ by 0.05 e or more.", "A Bader charge is not an oxidation state: in a salt it's usually smaller, and in an alloy it also counts how the atoms share the space.", "Our own script averages the atoms' charges, and gives any maximum of the density on a bond between two like atoms of a non-metal or metalloid to those atoms.", "Electrons between the atoms, as in an electride, count as an atom's unless the density has a maximum there."], "values": {"mean_charges_e": {"Ba": 1.23, "Mg": 1.42, "In": -0.62, "Ge": -1.41}, "charges_of_unlike_sites_e": {"In1": -1.03, "In2": -0.21}, "mean_basin_volumes_Å3": {"Ba": 29.1, "Mg": 8.8, "In": 32.6, "Ge": 34.7}}, "structure": {"cell": {"a": 4.786, "b": 4.841, "c": 11.89}, "sites": [["Ba", "2a", 0, 0, 0], ["Mg", "2b", 0, 0.5, 0.239], ["In", "2a", 0, 0, 0.3808], ["In", "2b", 0, 0.5, 0.7431], ["Ge", "2a", 0, 0, 0.6101]], "relaxed_in": "r²SCAN", "starting_structure": "a calculated one from the Alexandria database"}, "ground_state": {"method": "r²SCAN", "program": "our DFT code", "energy_above_hull_meV_per_atom": 60, "magnetic_order": "none"}, "run_times": {"this_property": ["Our DFT code, r²SCAN single point with Bader charges (5 atoms, 768 k-points): 43 s on 4 vCPUs (AMD EPYC)."]}}